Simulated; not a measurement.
{"formula": "C6H6CuIN2O", "space_group": "P2_1/c", "property": "magnetic ground state among collinear orders", "method": {"name": "r²SCAN+rVV10", "program": "dft", "known_error": "On insulators without a U in our tests, it told rightly whether a magnet has a net moment or is an antiferromagnet in 124 of 135, missed measured ordered moments by 0.4 μB on average, and gave an order to 9 of 22 that really have none. Its competing phases and elements may have used any of our builds. Put on one zero, their energies agreed within 0.13 meV per atom in nine of ten, but about one magnetic run in fifty ended in another state."}, "notes": ["The values leave out spin–orbit coupling.", "Another structure of this formula may hold other molecules, as an isomer does, and then isn't a form of the same compound.", "r²SCAN binds monovalent Cu in halides too weakly against divalent Cu and the metal, by 0.3 to 0.5 eV for each Cu atom in our tests against measurement. So it makes the real CuCl, CuBr and CuI unstable, and halides with less Cu too stable.", "r²SCAN+rVV10 puts Cu's and Ag's filled d levels too high, so such a compound's gap is typically 0.6 to 1.1 eV too narrow, and can close."], "values": {"magnetic_order": "none", "kind_of_order_is_decided_in_this_method": true, "net_moment_μB_per_formula_unit": 0.0}, "structure": {"cell": {"a": 13.383, "b": 3.98, "c": 16.31, "beta": 108.42}, "sites": [["Cu", "4e", 0.0683, 0.0362, 0.2536], ["C", "4e", 0.1495, 0.214, 0.6203], ["C", "4e", 0.2202, 0.1307, 0.5775], ["C", "4e", 0.2786, 0.0192, 0.2285], ["C", "4e", 0.325, 0.2286, 0.6124], ["C", "4e", 0.3547, 0.097, 0.1904], ["C", "4e", 0.4052, 0.1389, 0.5696], ["O", "4e", 0.4981, 0.0921, 0.6136], ["N", "4e", 0.177, 0.1098, 0.1942], ["N", "4e", 0.3695, 0.1077, 0.4836], ["H", "4e", 0.0676, 0.1384, 0.5952], ["H", "4e", 0.193, -0.0171, 0.5189], ["H", "4e", 0.2987, 0.6228, 0.7883], ["H", "4e", 0.2952, 0.3237, 0.95], ["H", "4e", 0.419, 0.0419, 0.4492], ["H", "4e", 0.4355, 0.0196, 0.2211], ["I", "4e", 0.1146, 0.5507, 0.3658]], "relaxed_in": "r²SCAN+rVV10", "starting_structure": "a measured one from the Crystallography Open Database"}, "ground_state": {"method": "r²SCAN+rVV10", "program": "dft", "energy_above_hull_meV_per_atom": 186}, "notes_on_the_results": {"notes": ["Its volume ends 6% smaller than in the measured structure from which it began. The calculation leaves out thermal and zero-point expansion.", "Another structure of this formula, a measured one (COD 7110881) in space group P2_1/c too but with its atoms arranged differently, lies 130 meV per atom above the crystal.", "No moments survive from a start with parallel spins."]}}